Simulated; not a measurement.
{"step": "SiHBr3* → SiHBr2* + Br*", "face": "ZrSi₂(021)", "about": "Part of a network of reactions for the thermal atomic layer deposition of ZrSi2 on itself. The slab was cut from the crystal at rev-vdW-DF2's lattice (a = 3.698, b = 14.789, c = 3.674 Å), and is 8.9 Å thick, with its lowest 56% of atoms held and Si outermost. In rev-vdW-DF2 it had the lowest surface energy, by only 2.8%, of 36 endings of 9 low-index faces that aren't polar, each in its smallest cell, at chemical potentials midway between those of the film's equilibria with its two neighbouring solids. In rev-vdW-DF2's tests of this slab with Cl, CO and an adatom, a finer k-mesh than the energies' moved an energy of adsorption by up to 0.02 eV (1.3%), a wider cell (where the site was the same) by 0.03 eV (2.3%), and more held layers by 0.10 eV (7.1%), where the percentages are of those energies' mean size. By rev-vdW-DF2's static energies this ending would take up more Si even at the film's Si-poor limit, so a lone fragment here binds to a face that would probably be partly covered.", "method": "Plane-wave PAW DFT in our DFT code. rev-vdW-DF2 made the structures and vibrations, from starts that learned potentials proposed, and r²SCAN+rVV10, optB88-vdW and RPBE are single points on those structures. optB88-vdW is close kin to rev-vdW-DF2, so their agreement shows little, and RPBE has no dispersion, so it binds large fragments too weakly. A star marks what is adsorbed. Each fragment is alone in its cell on a clean face, where a film that grows is crowded and rough. Energies are electronic, with no zero-point energy unless they say so. The slab is Zr18Si36, with its lowest 30 atoms held, in a cell of 0.92 nm² by 25 Å, with a dipole correction. Its k-mesh is 2×2 shifted for structures and 3×3 for energies, which are extrapolated from a Gaussian smearing of 0.2 eV. Each energy had a search for lower electronic states. rev-vdW-DF2's also tested for a magnet, and the other methods have spin only where it found one. Wavenumbers are with the slab held still, so by the reduced mass the stretch of a bond to one of its atoms is too low, by up to about half where that atom is much the lighter. Reactants and products are each at their lowest found, and apart, from runs that aren't among those timed here. For a metal complex that any cycle doses, a whole silane, H2, O2, O3 and N2O, that is only among the forms in which it lands from the gas. Free molecules and solids were relaxed in rev-vdW-DF2 too, in cells and meshes of their own, and each method has one cutoff for them and the slab. Atoms count as bonded within 1.22 times the sum of their covalent radii plus 0.1 Å, and hollows of different stacking aren't told apart.", "search": "The learned potential PET-MAD began 18 scans and 40 guesses with the bonds half made, and refined the lowest, which it also tried at 24 other places. Another learned potential climbed from 32 copies of the lowest tops. DFT tried 3 of the lowest paths, and a lower one may exist. Moves between sites and conformers are taken to be faster than the step. One calculator jumped between all these structures, which is the likely cause of any warning on its trajectory's energy.", "known_errors": ["Against 15 barriers of small molecules on Ru, Rh, Ir and NiAl, derived from measurements (three are those of functionals that match molecular beams, one of them RPBE), the mean absolute error was 0.41 eV (46% of the mean size) in rev-vdW-DF2, 0.50 (55%) in r²SCAN+rVV10, 0.35 (39%) in optB88-vdW and 0.16 (18%) in RPBE. On average rev-vdW-DF2 put the 7 from the gas 0.56 eV (77%) too low, the 5 splittings on the surface 0.29 eV (31%) too low and the 3 recombinations 0.28 eV (22%) too high. In rev-vdW-DF2, 29 differences between them of over 0.2 eV (0.87 on average) were 58% off, and 86% had the right sign. So rev-vdW-DF2 missed our pass mark (0.2 eV and 25%, with differences under 50% off and 85% right in sign). RPBE met it. Trends between faces are barely tested. No measured case had a halogen, a precursor or a large ligand, or was on Mo or a silicide.", "A random 162 steps were searched again on PET-MAD alone, about three times as hard and from another seed. In rev-vdW-DF2 its top was over 0.1 eV lower (about 14% of a typical barrier) in 24, and that much higher in 11. Only 10 of the lower ones were converged saddles that lead to the products, and those were at most 0.5 eV lower.", "As a test of the program alone, VASP made r²SCAN+rVV10 single points on the same structures for 1099 steps of smaller fragments without spin. Its barriers differed from our DFT code's by a mean 0.004 eV (0.6% of their mean size), and by at most 0.03."], "outcome": "The top is a saddle that was converged on DFT's forces, with a negative curvature along its mode. DFT relaxations from its two sides gave the structures before and after it. Those could stop at 0.05 eV/Å, so either may be a shelf and no true minimum. The saddle's mode hardly changes the reacting Si–Br distance, so it's mainly another motion, such as a turn, a slide or an approach to the slab.", "top_above_the_reactants_eV": {"rev-vdW-DF2": 0.12, "r²SCAN+rVV10": 0.19, "optB88-vdW": 0.19, "RPBE": 0.35, "range": "0.23 eV, 108% of their mean size (0.07 eV without RPBE)"}, "top_above_the_free_molecule_eV": {"rev-vdW-DF2": -0.37, "r²SCAN+rVV10": -0.3, "optB88-vdW": -0.4, "RPBE": 0.64, "range": "1.04 eV, 243% of their mean size (0.10 eV without RPBE)", "signs": "differ, but only by RPBE's"}, "reaction_energy_eV": {"rev-vdW-DF2": -1.77, "r²SCAN+rVV10": -1.9, "optB88-vdW": -1.66, "RPBE": -1.39, "range": "0.51 eV, 30% of their mean size (0.24 eV without RPBE)", "signs": "agree"}, "rates": {"about": "By transition-state theory, at kT/h over the highest in free energy of the top and the two sides, with no tunnelling, diffusion or count of equivalent paths. Where two fragments meet, a constant is per site, and is to be multiplied by both coverages. The adsorbate's atoms vibrate harmonically on a rigid slab, with imaginary modes and those under 50 cm⁻¹ raised to that, which understates the entropy of what is loosely bound.", "°C": [200, 300, 400], "forward": {"rev-vdW-DF2_zero_point_change_to_the_top_eV": -0.02, "rev-vdW-DF2_prefactor_over_the_top_at_300_°C_per_s": "1.9e+12", "log10_rate_constant_per_s": {"rev-vdW-DF2": [11.1, 11.4, 11.5], "r²SCAN+rVV10": [10.5, 10.8, 11.0], "optB88-vdW": [10.5, 10.8, 11.0], "RPBE": [8.8, 9.4, 9.8], "range": [2.3, 2.0, 1.7], "range_without_RPBE": [0.6, 0.6, 0.5]}}, "backward": {"rev-vdW-DF2_zero_point_change_to_the_top_eV": -0.02, "rev-vdW-DF2_prefactor_over_the_top_at_300_°C_per_s": "4.9e+12", "log10_rate_constant_per_s": {"rev-vdW-DF2": [-7.2, -3.7, -1.2], "r²SCAN+rVV10": [-9.3, -5.5, -2.7], "optB88-vdW": [-6.7, -3.3, -0.9], "RPBE": [-5.6, -2.4, -0.1], "range": [3.7, 3.1, 2.6], "range_without_RPBE": [2.6, 2.2, 1.8]}}, "from_the_gas": {"about": "Of an ideal gas that is trapped at every collision, and then either leaves or takes this step, on 15 sites a nm².", "collisions_per_site_and_s_at_10_Pa": [4900.0, 4500.0, 4100.0], "log10_chance_per_collision": {"rev-vdW-DF2": [-0.9, -1.3, -1.7], "r²SCAN+rVV10": [-1.5, -1.9, -2.2], "optB88-vdW": [-0.6, -1.0, -1.4], "RPBE": [-11.6, -10.2, -9.2], "range": [11.0, 9.2, 7.8], "range_without_RPBE": [0.9, 0.9, 0.8]}}}, "in_rev-vdW-DF2": {"apart": {"SiHBr3*": "H to 1 Zr", "Br*": "Br to 1 Si and 1 Zr", "SiHBr2*": "Si to 1 Si and 1 Zr; H to 1 Zr"}, "along_the_path": {"before": {"eV_against_the_top_on_the_structures_mesh": -0.12, "parting_Si2–Br5_Å": 2.21, "bonded": "H to 1 Zr"}, "top": {"eV_against_the_top_on_the_structures_mesh": 0.0, "parting_Si2–Br5_Å": 2.29, "bonded": "Si to 1 Zr; H to 1 Zr; Br to 1 Zr"}, "after": {"eV_against_the_top_on_the_structures_mesh": -1.58, "parting_Si2–Br5_Å": 4.22, "bonded": "Si to 1 Si and 1 Zr; H to 1 Zr; Br to 1 Si and 1 Zr"}}, "at_the_top": {"bonds_to_the_slab_Å": {"Si2–Zr(s)": [3.35], "H3–Zr(s)": [2.15], "Br5–Zr(s)": [3.16]}, "own_bonds_Å": {"Br1–Si2": 2.23, "Si2–H3": 1.53, "Si2–Br4": 2.23, "Si2–Br5": 2.29}, "bader_charge_e": -0.19, "bader_charges_e": {"Br1": -0.62, "Si2": 2.35, "H3": -0.66, "Br4": -0.63, "Br5": -0.62}, "work_function_eV": {"clean": 4.95, "with_it": 4.77}, "d_band_centre_of_the_bonded_atoms_when_clean_eV": 1.3, "largest_move_of_a_slab_atom_Å": 0.16, "wavenumbers_cm-1": "61i 13 21 29 49 63 101 106 122 250 392 431 478 874 1866", "structure_Å": "Br1 0.00 0.00 3.29; Si2 1.67 -1.03 2.24; H3 1.04 -1.84 1.11; Br4 2.44 -2.65 3.55; Br5 3.47 0.37 2.00; Zr(s) 1.21 -1.65 -1.03; Zr(s) 3.29 1.38 -0.99"}}, "notes": ["SiHBr3* is taken as it lands from the gas, with no full bond from its Si to the slab. A form with one may be much lower, and may be the one in which it lands on another face.", "In RPBE the reactant lies above the free molecule at this structure, so that method's rates here mean little."], "run_times": ["a search for a fragment's poses with the learned potential PET-MAD (59 atoms): 338 s on 16 vCPUs (AMD EPYC).", "a search for a step's saddles with the learned potential PET-MAD (59 atoms): 794 s on 16 vCPUs (Intel Xeon).", "rev-vdW-DF2 search for a saddle and its ends in our DFT code, with the learned potential PET-MAD choosing the steps, 2 runs (59 atoms): 213 to 647 s each on 16 vCPUs (AMD EPYC, Intel Xeon).", "rev-vdW-DF2 relaxation of a slab in our DFT code (54 atoms): 18 s on 16 vCPUs (AMD EPYC).", "rev-vdW-DF2 single point on a slab in our DFT code, with a search for lower electronic states, 3 runs (54 to 59 atoms): 11 to 111 s each on 16 vCPUs (AMD EPYC).", "r²SCAN+rVV10 single point on a slab in our DFT code, with a search for lower electronic states, 2 runs (54 to 59 atoms): 104 to 105 s each on 16 vCPUs (Intel Xeon).", "optB88-vdW single point on a slab in our DFT code, with a search for lower electronic states, 2 runs (54 to 59 atoms): 48 to 50 s each on 16 vCPUs (Intel Xeon).", "RPBE single point on a slab in our DFT code, with a search for lower electronic states, 2 runs (54 to 59 atoms): 16 to 41 s each on 16 vCPUs (AMD EPYC, Intel Xeon).", "searches for saddles and their ends with a learned potential, and not DFT (59 atoms): 30 s on one shared H100.", "rev-vdW-DF2 force constants of an adsorbate by finite differences in our DFT code (59 atoms): 178 s on 16 vCPUs (AMD EPYC)."]}